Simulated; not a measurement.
{"material": "amorphous SiO₂/largely crystalline HfO₂ with an oxide layer of 75% Sc and 25% C", "family": "dipole layers between amorphous silica and largely crystalline hafnia", "design": {"dopant": "Sc", "codopant": "C", "share": 25}, "added_cations_1e14_per_cm2": {"C": 1.81, "Sc": 5.44}, "method": "Learned potentials made this structure. NEP89 quenched the two films, and PET-MAD relaxed them, and then, with every mass set to 25 u, melted the middle of the stack at 5000 K, held it at 3200 K for 4.5 ps, cooled it to 1400 K in 9 ps and then to 100 K, and relaxed it. r²SCAN at 500 eV (PAW, Γ point, dipole correction) then relaxed it for up to 12 steps, towards 0.12 eV/Å. Atoms tagged 0 stayed where the potentials put them, and those tagged 2 moved as one body. The undoped stacks' and crystalline oxides' values were calculated beforehand in the DFT code, with the same PAW files. A threshold shift is the vacuum step of a blank, which is the same stack with a layer of HfO₂, less this stack's. In trials with C alone, no chain of bonds joined the silica to the hafnia in 12 of 16 cells. The shift of such a cell is that of two separate faces with the oxide between them, and not of a bonded gate stack. About half of the carbon was free CO₂.", "check_against_measurements": "This method missed its check: for six elements, differences between mean shifts were 0.32 V off, where 0.25 was allowed and predicting no change gives 0.44. That supports a large change's direction, and not its size. The other quantities are unchecked. No measured shift was compared for C. Measured with Sc alone, in other stacks: −0.05 V for a whole film of its oxide, with fixed charge taken out (Adachi et al., ECS Transactions 11(4), 157, 2007).", "limits": "There is no silicon channel, gate metal or fixed charge, and the layer was put at the interface by hand. The potentials have no explicit long-range electrostatics. PET-MAD's energies favour large dipoles more than r²SCAN's do, so it probably exaggerates differences between layers. The slab's free faces can set its gap. The melt's height is fixed by an assumed volume for each oxide, which the added thickness mostly repeats.", "note": "This is one small glass. Its step scatters from glass to glass by 0.6 to 1.2 V, depending on the layer, so only the mean of many is a prediction. A state's shares are as the DFT code divides it among the atoms, and another division would give other shares.", "zero_of_the_shifts": "The blank only adds HfO₂ to HfO₂, which should shift nothing, yet its vacuum step lies 0.26 ± 0.05 V from that of the stack with no layer, for an unknown cause. So the zero of these shifts is unsure by about that much, and those from the blank were mostly more negative than the measured ones. This layer's mean shift is negative from the blank and positive from the stack with no layer, so the calculation doesn't show which way it moves a threshold.", "threshold_shift_of_all_cells_V": {"mean": -0.112, "standard_error": 0.085, "cells": 128, "mean_from_the_stack_with_no_layer": 0.152}, "r2SCAN": {"vacuum_step_hafnia_less_silica_eV": -2.429, "slab_gap_eV": 3.674, "highest_filled_state_shares": {"Si": 0.02, "O": 0.95, "Hf": 0.01, "Sc": 0.02, "C": 0.0}, "lowest_empty_state_shares": {"Si": 0.0, "O": 0.39, "Hf": 0.6, "Sc": 0.0, "C": 0.0}, "threshold_shift_V": 0.577, "largest_force_left_eV_per_angstrom": 0.082, "dopants": {"C": {"effective_coordination_number": 2.47, "oxygen_bond_angstrom": 1.219, "share_of_its_oxygens_on_Si": 0.0, "share_of_its_oxygens_on_Hf": 0.6}, "Sc": {"effective_coordination_number": 4.75, "oxygen_bond_angstrom": 2.07, "share_of_its_oxygens_on_Si": 0.18, "share_of_its_oxygens_on_Hf": 0.68}}, "Si_O_Si_bridges": 45, "oxygens_on_one_Si": 6, "O_O_bonds": 0}, "structure_from_the_learned_potentials": {"cell_angstrom": [10.5, 10.5, 29.0], "elements": "Si Si Si O O O O O Si O O O O O O O O O Si O Si O O O Si O O O O O Si O Si O O Si Si O Si Si Si O O O Si O O O Si O O Si O Si Si O O O O O O O O Si O O O Si Si O Si Si Hf O O Hf Hf O Hf O O O O O O Hf O Hf O Hf Hf O O Hf Hf O O O O Hf O O Hf O O O O Hf Hf Hf O Hf O O O O O Hf O O O O O Hf O Hf Hf O Hf O O O Hf O Hf O O O O O Hf O O O O Sc O Sc Sc O O O O O Sc Sc C O O O O O O Sc C", "tags": "101000110010010110110100101010110101100011110110011011010001100101011000122122212221121222221212122211121121112211112121112121221111222221211121111111111111111111111", "positions_angstrom": [[4.618, 8.238, 11.542], [5.356, 6.507, 5.884], [5.558, 1.644, 9.245], [4.18, 5.397, 5.723], [1.628, 4.806, 5.652], [1.114, 8.47, 7.818], [4.782, 2.482, 10.36], [4.667, 4.193, 12.496], [8.049, 5.33, 6.096], [6.78, 2.412, 8.549], [0.817, 9.245, 13.172], [6.089, 2.103, 6.032], [2.906, 4.525, 7.947], [2.533, 3.176, 11.422], [0.042, 10.028, 6.02], [8.128, 2.975, 11.198], [4.646, 6.826, 12.365], [6.75, 5.894, 5.291], [2.932, 5.578, 9.16], [5.671, 9.212, 12.306], [1.043, 8.726, 6.226], [5.151, 8.08, 9.971], [2.514, 9.02, 5.667], [9.442, 9.755, 8.352], [0.087, 1.6, 9.581], [4.476, 9.098, 7.57], [3.013, 8.654, 11.612], [7.927, 3.803, 6.604], [2.544, 0.921, 12.929], [8.487, 1.21, 6.801], [9.328, 3.97, 10.664], [1.322, 1.164, 10.519], [0.017, 8.71, 8.976], [7.083, 5.902, 13.892], [3.513, 2.834, 6.01], [1.703, 1.875, 11.95], [7.849, 1.33, 11.007], [0.571, 7.324, 5.566], [4.574, 1.642, 6.383], [4.758, 7.742, 8.404], [4.027, 3.668, 11.098], [9.225, 0.916, 10.229], [6.53, 0.709, 10.182], [8.002, 9.017, 13.817], [0.358, 5.767, 6.005], [10.381, 3.179, 9.732], [0.75, 9.159, 10.347], [5.62, 6.753, 7.467], [9.351, 6.058, 8.53], [1.6, 5.64, 10.067], [8.726, 5.046, 9.618], [4.083, 9.208, 5.989], [4.071, 4.99, 10.151], [1.114, 5.656, 11.625], [9.804, 0.37, 7.223], [9.677, 7.397, 9.332], [4.896, 7.964, 5.265], [0.142, 5.61, 7.625], [4.504, 1.344, 7.988], [7.562, 0.685, 12.473], [2.342, 5.458, 12.696], [0.369, 1.413, 7.928], [4.37, 0.25, 5.566], [3.932, 5.547, 13.066], [9.456, 5.36, 5.269], [0.673, 7.164, 11.929], [3.315, 7.041, 8.571], [1.369, 8.613, 11.753], [6.784, 9.964, 13.291], [8.207, 6.273, 7.416], [3.06, 4.377, 6.324], [7.349, 2.369, 7.013], [6.472, 7.529, 18.068], [9.949, 5.275, 23.679], [6.452, 8.082, 23.734], [8.257, 10.128, 19.417], [1.202, 9.233, 23.303], [9.951, 0.025, 23.68], [8.199, 3.983, 23.308], [8.516, 6.016, 17.889], [1.201, 7.763, 21.913], [1.199, 5.239, 21.721], [2.949, 5.276, 23.674], [8.156, 1.008, 17.946], [3.389, 3.438, 16.56], [2.951, 1.4, 22.204], [3.119, 1.163, 20.085], [8.202, 9.232, 23.308], [6.447, 2.833, 23.735], [6.45, 1.396, 22.21], [1.2, 3.983, 23.303], [8.198, 2.512, 21.921], [1.205, 6.746, 17.927], [2.951, 6.65, 22.204], [8.493, 5.141, 19.637], [4.709, 10.489, 21.722], [6.434, 8.982, 19.761], [2.951, 8.086, 23.73], [4.706, 5.24, 21.723], [4.701, 3.983, 23.305], [2.644, 4.12, 19.352], [2.976, 6.529, 20.149], [6.561, 2.293, 18.119], [8.201, 7.762, 21.919], [5.954, 10.49, 14.596], [10.3, 4.132, 19.36], [8.2, 5.236, 21.724], [1.128, 0.036, 19.583], [5.064, 5.007, 16.309], [8.407, 5.14, 15.854], [4.703, 7.764, 21.916], [9.948, 1.397, 22.207], [0.567, 8.835, 16.339], [6.35, 1.065, 19.928], [5.101, 8.959, 17.587], [7.875, 3.357, 19.099], [8.2, 10.487, 21.725], [4.477, 5.258, 19.633], [6.45, 5.273, 23.682], [9.86, 1.137, 20.069], [2.719, 9.447, 18.827], [10.172, 9.261, 19.141], [1.199, 10.489, 21.721], [10.207, 2.624, 14.622], [9.954, 8.085, 23.731], [3.145, 2.406, 18.507], [4.704, 9.233, 23.305], [1.198, 2.512, 21.913], [1.192, 5.605, 19.555], [4.159, 5.54, 14.665], [6.554, 6.319, 16.352], [9.374, 6.907, 15.568], [6.452, 6.647, 22.208], [4.701, 2.514, 21.915], [9.95, 6.648, 22.206], [6.451, 0.023, 23.683], [2.952, 0.026, 23.673], [8.058, 8.692, 17.841], [2.948, 2.836, 23.728], [5.002, 3.494, 18.82], [4.814, 10.157, 19.451], [6.531, 3.622, 16.501], [9.951, 2.835, 23.732], [6.438, 6.164, 19.804], [4.749, 1.06, 17.838], [9.771, 2.48, 18.331], [1.269, 1.615, 18.231], [1.777, 10.495, 14.476], [9.759, 8.829, 14.612], [10.346, 0.646, 14.948], [9.947, 6.554, 20.137], [3.116, 9.307, 15.557], [7.695, 6.635, 11.785], [0.387, 2.376, 12.763], [4.711, 10.317, 16.045], [2.336, 8.32, 17.159], [2.666, 2.696, 15.736], [10.254, 4.779, 11.754], [4.471, 6.176, 17.844], [9.627, 3.504, 16.609], [2.974, 1.46, 15.67], [1.678, 3.209, 15.158], [8.855, 4.006, 14.293], [9.858, 7.67, 17.533], [7.392, 6.271, 12.83]]}, "structure_after_r2SCAN": {"cell_angstrom": [10.5, 10.5, 29.0], "elements": "Si Si Si O O O O O Si O O O O O O O O O Si O Si O O O Si O O O O O Si O Si O O Si Si O Si Si Si O O O Si O O O Si O O Si O Si Si O O O O O O O O Si O O O Si Si O Si Si Hf O O Hf Hf O Hf O O O O O O Hf O Hf O Hf Hf O O Hf Hf O O O O Hf O O Hf O O O O Hf Hf Hf O Hf O O O O O Hf O O O O O Hf O Hf Hf O Hf O O O Hf O Hf O O O O O Hf O O O O Sc O Sc Sc O O O O O Sc Sc C O O O O O O Sc C", "tags": "101000110010010110110100101010110101100011110110011011010001100101011000122122212221121222221212122211121121112211112121112121221111222221211121111111111111111111111", "positions_angstrom": [[4.643, 8.318, 11.471], [5.356, 6.507, 5.884], [5.573, 1.624, 9.235], [4.18, 5.397, 5.723], [1.628, 4.806, 5.652], [1.114, 8.47, 7.818], [4.853, 2.462, 10.392], [4.715, 4.249, 12.471], [8.049, 5.33, 6.096], [6.78, 2.412, 8.549], [0.833, 9.367, 13.051], [6.089, 2.103, 6.032], [2.906, 4.525, 7.947], [2.599, 3.21, 11.377], [0.042, 10.028, 6.02], [8.177, 2.981, 11.127], [4.684, 6.887, 12.236], [6.75, 5.894, 5.291], [2.96, 5.575, 9.149], [5.673, 9.305, 12.246], [1.043, 8.726, 6.226], [5.187, 8.14, 9.928], [2.514, 9.02, 5.667], [9.442, 9.755, 8.352], [0.165, 1.633, 9.551], [4.476, 9.098, 7.57], [3.048, 8.735, 11.548], [7.927, 3.803, 6.604], [2.582, 0.973, 12.886], [8.487, 1.21, 6.801], [9.392, 3.979, 10.646], [1.449, 1.167, 10.41], [0.017, 8.71, 8.976], [7.263, 6.088, 13.464], [3.513, 2.834, 6.01], [1.786, 1.883, 11.841], [7.915, 1.349, 10.9], [0.571, 7.324, 5.566], [4.574, 1.642, 6.383], [4.758, 7.742, 8.404], [4.099, 3.685, 11.072], [9.307, 0.942, 10.169], [6.587, 0.679, 10.122], [8.017, 8.99, 13.635], [0.358, 5.767, 6.005], [10.479, 3.211, 9.737], [0.757, 9.202, 10.313], [5.62, 6.753, 7.467], [9.351, 6.058, 8.53], [1.632, 5.671, 10.052], [8.749, 5.031, 9.607], [4.083, 9.208, 5.989], [4.129, 4.992, 10.111], [1.147, 5.716, 11.596], [9.804, 0.37, 7.223], [9.693, 7.39, 9.341], [4.896, 7.964, 5.265], [0.142, 5.61, 7.625], [4.504, 1.344, 7.988], [7.691, 0.698, 12.362], [2.386, 5.506, 12.648], [0.369, 1.413, 7.928], [4.37, 0.25, 5.566], [3.979, 5.631, 12.966], [9.456, 5.36, 5.269], [0.729, 7.227, 11.93], [3.315, 7.041, 8.571], [1.414, 8.674, 11.688], [6.867, 10.017, 13.142], [8.207, 6.273, 7.416], [3.06, 4.377, 6.324], [7.349, 2.369, 7.013], [6.736, 7.692, 17.672], [10.18, 5.453, 23.25], [6.683, 8.26, 23.306], [8.494, 10.305, 18.998], [1.433, 9.411, 22.875], [10.182, 0.202, 23.251], [8.431, 4.16, 22.879], [8.648, 6.234, 17.539], [1.432, 7.941, 21.484], [1.43, 5.416, 21.292], [3.18, 5.453, 23.246], [8.387, 1.186, 17.52], [3.516, 3.592, 16.13], [3.182, 1.577, 21.776], [3.348, 1.333, 19.66], [8.434, 9.41, 22.879], [6.679, 3.01, 23.306], [6.681, 1.574, 21.781], [1.431, 4.161, 22.874], [8.429, 2.689, 21.493], [1.423, 6.798, 17.514], [3.182, 6.827, 21.776], [8.71, 5.294, 19.236], [4.94, 10.666, 21.293], [6.704, 9.168, 19.386], [3.183, 8.263, 23.301], [4.937, 5.417, 21.294], [4.932, 4.16, 22.876], [2.902, 4.241, 18.984], [3.18, 6.691, 19.733], [6.802, 2.462, 17.649], [8.432, 7.94, 21.49], [6.152, 10.682, 14.44], [10.494, 4.268, 18.987], [8.431, 5.413, 21.296], [1.366, 0.194, 19.16], [5.247, 5.114, 16.07], [8.545, 5.258, 15.481], [4.934, 7.941, 21.488], [10.179, 1.574, 21.779], [0.811, 8.963, 16.03], [6.574, 1.263, 19.514], [5.342, 9.15, 17.254], [8.052, 3.529, 18.693], [8.431, 10.664, 21.296], [4.69, 5.445, 19.218], [6.681, 5.451, 23.253], [10.077, 1.301, 19.654], [2.937, 9.593, 18.429], [10.395, 9.419, 18.776], [1.43, 10.666, 21.292], [10.237, 2.696, 14.348], [10.185, 8.262, 23.302], [3.357, 2.55, 18.048], [4.935, 9.411, 22.877], [1.429, 2.69, 21.485], [1.42, 5.697, 19.152], [4.224, 5.747, 14.551], [6.724, 6.441, 15.995], [9.567, 7.022, 15.252], [6.683, 6.824, 21.78], [4.932, 2.691, 21.487], [10.181, 6.825, 21.778], [6.682, 0.201, 23.255], [3.183, 0.203, 23.245], [8.308, 8.88, 17.429], [3.18, 3.013, 23.3], [5.214, 3.802, 18.153], [5.071, 10.329, 19.064], [6.806, 3.777, 16.062], [10.182, 3.012, 23.304], [6.652, 6.349, 19.423], [4.985, 1.258, 17.468], [9.984, 2.629, 17.94], [1.471, 1.793, 17.846], [1.785, 10.528, 14.434], [9.799, 8.876, 14.381], [10.367, 0.777, 14.83], [10.19, 6.714, 19.701], [3.3, 9.366, 15.256], [7.654, 7.037, 11.385], [0.396, 2.376, 12.522], [4.811, 10.479, 15.751], [2.614, 8.34, 16.82], [2.742, 2.794, 15.413], [10.283, 4.847, 11.731], [4.647, 6.441, 17.493], [9.817, 3.721, 16.27], [3.015, 1.542, 15.534], [1.76, 3.253, 14.804], [8.86, 4.055, 13.978], [10.104, 7.796, 17.228], [7.466, 6.574, 12.423]]}, "run_times": ["melt and quench of 2 cells with the learned potential PET-MAD, 64 runs (165 atoms): 2,082 to 5,912 s each on 4 vCPUs (AMD EPYC, Intel Xeon).", "r²SCAN relaxation, 128 runs (165 atoms): 123 to 1,053 s each on 16 vCPUs (AMD EPYC, Intel Xeon).", "HSE06 single point, 4 runs (165 atoms): 531 to 640 s each on 16 vCPUs (AMD EPYC, Intel Xeon)."]}